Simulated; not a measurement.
{"material": "amorphous SiO₂/largely crystalline HfO₂ with an oxide layer of 75% Al and 25% Ti", "family": "dipole layers between amorphous silica and largely crystalline hafnia", "design": {"dopant": "Al", "codopant": "Ti", "share": 25}, "added_cations_1e14_per_cm2": {"Al": 5.44, "Ti": 1.81}, "method": "Learned potentials made this structure. NEP89 quenched the two films, and PET-MAD relaxed them, and then, with every mass set to 25 u, melted the middle of the stack at 5000 K, held it at 3200 K for 4.5 ps, cooled it to 1400 K in 9 ps and then to 100 K, and relaxed it. r²SCAN at 500 eV (PAW, Γ point, dipole correction) then relaxed it for up to 12 steps, towards 0.12 eV/Å. Atoms tagged 0 stayed where the potentials put them, and those tagged 2 moved as one body. The undoped stacks' and crystalline oxides' values were calculated beforehand in the DFT code, with the same PAW files. A threshold shift is the vacuum step of a blank, which is the same stack with a layer of HfO₂, less this stack's.", "check_against_measurements": "This method missed its check: for six elements, differences between mean shifts were 0.32 V off, where 0.25 was allowed and predicting no change gives 0.44. That supports a large change's direction, and not its size. The other quantities are unchecked. Measured with Al alone, in other stacks: +40 mV for each 10¹⁴/cm² (Suarez-Segovia et al., IEEE Electron Device Letters), and +0.12 V for 0.56 nm of its oxide (Zheng et al., IEEE Transactions on Electron Devices, 2022). Measured with Ti alone, in other stacks: about +0.25 V for 1 nm of its oxide (Maeng et al., Applied Physics Letters 96, 082905, 2010).", "limits": "There is no silicon channel, gate metal or fixed charge, and the layer was put at the interface by hand. The potentials have no explicit long-range electrostatics. PET-MAD's energies favour large dipoles more than r²SCAN's do, so it probably exaggerates differences between layers. The slab's free faces can set its gap. The melt's height is fixed by an assumed volume for each oxide, which the added thickness mostly repeats.", "note": "This is one small glass. Its step scatters from glass to glass by 0.6 to 1.2 V, depending on the layer, so only the mean of many is a prediction. A state's shares are as the DFT code divides it among the atoms, and another division would give other shares.", "zero_of_the_shifts": "The blank only adds HfO₂ to HfO₂, which should shift nothing, yet its vacuum step lies 0.26 ± 0.05 V from that of the stack with no layer, for an unknown cause. So the zero of these shifts is unsure by about that much, and those from the blank were mostly more negative than the measured ones.", "threshold_shift_of_all_cells_V": {"mean": 0.167, "standard_error": 0.069, "cells": 128, "mean_from_the_stack_with_no_layer": 0.431}, "r2SCAN": {"vacuum_step_hafnia_less_silica_eV": -1.851, "slab_gap_eV": 3.253, "highest_filled_state_shares": {"O": 0.95, "Si": 0.01, "Hf": 0.02, "Al": 0.02, "Ti": 0.01}, "lowest_empty_state_shares": {"O": 0.23, "Si": 0.0, "Hf": 0.07, "Al": 0.01, "Ti": 0.7}, "threshold_shift_V": 0.302, "largest_force_left_eV_per_angstrom": 0.074, "dopants": {"Al": {"effective_coordination_number": 4.17, "oxygen_bond_angstrom": 1.793, "share_of_its_oxygens_on_Si": 0.36, "share_of_its_oxygens_on_Hf": 0.64}, "Ti": {"effective_coordination_number": 3.78, "oxygen_bond_angstrom": 1.848, "share_of_its_oxygens_on_Si": 0.0, "share_of_its_oxygens_on_Hf": 0.67}}, "Si_O_Si_bridges": 42, "oxygens_on_one_Si": 12, "O_O_bonds": 0}, "structure_from_the_learned_potentials": {"cell_angstrom": [10.5, 10.5, 29.0], "elements": "O O Si O O O O O O O Si O O O Si Si O O Si Si O O Si Si O O Si O Si Si O Si Si Si Si Si O Si Si O Si O Si O O O O O Si O O O O O O Si O O O O O O O Si O O Si O O O O O Hf O O Hf O O O O O Hf Hf Hf O Hf O O O O Hf O O O Hf O O Hf Hf O O O O O O O Hf O O O Hf Hf Hf O O O O O O O O Hf O O O Hf Hf Hf O Hf O Hf O O Hf O O O O Hf Hf Hf O O O Al Al O Al O Ti O O O O Al O O O O Al O O Al Ti", "tags": "010111010010110100001001011111000111000000000101000011110111110111111000211212212211112222212211112211211212211121122121221121121222211211221221111111111111111111111", "positions_angstrom": [[8.918, 8.432, 8.53], [3.29, 0.134, 12.403], [9.775, 1.052, 7.296], [7.956, 10.168, 10.305], [10.098, 8.508, 10.744], [5.59, 0.587, 11.194], [4.837, 8.443, 8.128], [1.887, 6.963, 11.059], [6.283, 1.078, 8.744], [0.777, 1.049, 6.709], [6.035, 7.383, 11.376], [5.702, 6.305, 5.7], [0.868, 0.396, 11.25], [5.132, 6.696, 10.175], [7.134, 6.383, 6.572], [1.672, 0.078, 12.62], [3.78, 4.45, 5.445], [2.109, 9.531, 5.584], [1.842, 8.138, 6.426], [5.511, 2.351, 8.098], [8.217, 6.458, 16.362], [2.535, 3.349, 7.399], [4.111, 5.93, 6.096], [8.722, 3.348, 10.532], [6.579, 3.515, 7.876], [1.402, 8.923, 12.792], [0.438, 1.445, 10.119], [4.302, 5.051, 12.955], [0.668, 7.841, 11.749], [8.619, 8.7, 10.094], [4.159, 5.885, 7.72], [8.142, 3.76, 7.598], [2.794, 3.078, 8.968], [3.135, 9.463, 16.346], [2.982, 4.486, 13.678], [1.668, 5.312, 10.974], [8.94, 2.442, 6.997], [2.239, 0.499, 6.282], [9.228, 8.556, 6.94], [8.087, 7.658, 6.17], [5.133, 6.892, 8.563], [8.111, 5.044, 6.573], [3.501, 2.99, 6.134], [4.367, 2.756, 9.167], [4.866, 2.257, 6.624], [10.144, 2.635, 10.833], [2.849, 6.98, 5.777], [8.438, 4.321, 11.799], [3.508, 9.333, 8.458], [3.264, 0.193, 7.564], [6.653, 6.576, 8.114], [2.259, 8.384, 7.995], [7.51, 7.707, 10.755], [1.852, 4.723, 12.522], [3.052, 3.029, 14.337], [4.396, 10.02, 11.393], [0.204, 7.961, 6.482], [2.473, 4.439, 9.872], [7.543, 2.252, 10.644], [6.351, 6.469, 12.681], [3.324, 4.4, 17.413], [1.121, 0.896, 13.886], [8.663, 4.085, 9.109], [6.868, 0.856, 10.25], [3.57, 9.736, 10.005], [0.078, 5.25, 10.814], [5.755, 5.265, 13.607], [1.836, 1.915, 9.474], [1.63, 9.703, 15.749], [9.102, 10.183, 6.687], [2.8, 1.732, 5.352], [9.939, 0.973, 8.916], [10.313, 7.948, 23.222], [5.58, 7.96, 19.698], [7.965, 7.949, 18.763], [6.813, 2.7, 23.224], [10.372, 5.24, 17.819], [1.566, 3.993, 23.596], [3.313, 1.225, 21.834], [1.583, 2.886, 19.302], [10.311, 9.199, 21.638], [3.313, 2.698, 23.222], [0.207, 8.488, 14.766], [10.29, 0.973, 19.468], [2.83, 5.291, 15.136], [6.218, 3.019, 19.632], [8.563, 1.554, 23.648], [3.313, 6.476, 21.836], [6.814, 6.475, 21.836], [8.561, 9.243, 23.596], [8.563, 5.362, 22.123], [9.329, 9.018, 16.098], [10.314, 6.477, 21.832], [1.562, 1.552, 23.646], [0.801, 1.346, 15.85], [6.844, 4.014, 18.084], [2.652, 1.872, 16.763], [10.298, 4.315, 19.446], [3.313, 7.949, 23.223], [5.063, 1.552, 23.648], [0.682, 0.678, 17.794], [1.651, 0.22, 20.06], [10.312, 1.226, 21.836], [5.892, 6.269, 17.562], [5.182, 5.082, 20.02], [5.064, 6.802, 23.648], [3.209, 4.565, 19.41], [6.812, 9.198, 21.64], [10.312, 3.95, 21.642], [8.487, 5.293, 20.019], [6.832, 6.374, 19.33], [6.82, 9.766, 19.273], [6.814, 7.948, 23.223], [1.509, 5.345, 20.076], [9.556, 4.561, 13.928], [5.059, 3.993, 23.597], [8.56, 3.995, 23.598], [8.648, 10.453, 19.978], [6.813, 1.226, 21.836], [4.924, 10.356, 19.947], [8.565, 6.802, 23.648], [5.063, 0.112, 22.123], [6.727, 9.455, 17.229], [9.23, 1.329, 16.08], [3.313, 3.949, 21.638], [9.966, 5.111, 15.9], [2.761, 1.337, 18.69], [1.562, 0.113, 22.121], [0.777, 3.407, 15.914], [5.063, 5.363, 22.124], [5.062, 9.243, 23.596], [8.562, 0.114, 22.123], [6.813, 3.948, 21.64], [4.288, 2.646, 19.307], [3.717, 8.543, 19.612], [1.561, 9.243, 23.594], [8.464, 1.763, 13.465], [9.315, 2.615, 18.889], [3.313, 9.197, 21.639], [10.313, 2.699, 23.224], [4.026, 6.199, 16.64], [1.562, 5.363, 22.124], [1.562, 6.802, 23.648], [8.137, 3.895, 16.02], [4.281, 10.396, 15.784], [8.098, 8.158, 16.962], [5.978, 10.474, 15.907], [6.897, 1.391, 18.755], [9.83, 5.353, 12.39], [6.601, 3.945, 13.66], [8.499, 0.254, 14.432], [3.385, 6.754, 18.662], [5.627, 5.613, 15.245], [5.141, 8.653, 11.858], [10.32, 6.994, 12.857], [2.593, 3.54, 15.992], [6.545, 1.64, 16.186], [3.494, 7.935, 16.042], [0.459, 6.703, 15.448], [3.149, 9.697, 18.018], [6.948, 5.208, 16.489], [9.488, 9.572, 13.568], [6.903, 9.988, 14.542], [8.215, 3.456, 13.456], [7.876, 2.319, 17.044]]}, "structure_after_r2SCAN": {"cell_angstrom": [10.5, 10.5, 29.0], "elements": "O O Si O O O O O O O Si O O O Si Si O O Si Si O O Si Si O O Si O Si Si O Si Si Si Si Si O Si Si O Si O Si O O O O O Si O O O O O O Si O O O O O O O Si O O Si O O O O O Hf O O Hf O O O O O Hf Hf Hf O Hf O O O O Hf O O O Hf O O Hf Hf O O O O O O O Hf O O O Hf Hf Hf O O O O O O O O Hf O O O Hf Hf Hf O Hf O Hf O O Hf O O O O Hf Hf Hf O O O Al Al O Al O Ti O O O O Al O O O O Al O O Al Ti", "tags": "010111010010110100001001011111000111000000000101000011110111110111111000211212212211112222212211112211211212211121122121221121121222211211221221111111111111111111111", "positions_angstrom": [[8.918, 8.432, 8.53], [3.24, 0.03, 12.418], [9.775, 1.052, 7.296], [7.9, 10.113, 10.303], [10.028, 8.449, 10.762], [5.549, 0.574, 11.192], [4.837, 8.443, 8.128], [1.831, 6.903, 11.092], [6.283, 1.078, 8.744], [0.777, 1.049, 6.709], [5.978, 7.341, 11.374], [5.702, 6.305, 5.7], [0.851, 0.337, 11.214], [5.092, 6.665, 10.165], [7.134, 6.383, 6.572], [1.619, -0.025, 12.596], [3.78, 4.45, 5.445], [2.109, 9.531, 5.584], [1.842, 8.138, 6.426], [5.511, 2.351, 8.098], [7.931, 6.13, 16.309], [2.535, 3.349, 7.399], [4.111, 5.93, 6.096], [8.704, 3.31, 10.506], [6.579, 3.515, 7.876], [1.29, 8.846, 12.786], [0.44, 1.429, 10.118], [4.066, 4.976, 12.864], [0.589, 7.767, 11.748], [8.564, 8.648, 10.09], [4.159, 5.885, 7.72], [8.142, 3.76, 7.598], [2.794, 3.078, 8.968], [2.88, 9.184, 16.206], [2.781, 4.344, 13.601], [1.566, 5.273, 10.928], [8.94, 2.442, 6.997], [2.239, 0.499, 6.282], [9.228, 8.556, 6.94], [8.087, 7.658, 6.17], [5.133, 6.892, 8.563], [8.111, 5.044, 6.573], [3.501, 2.99, 6.134], [4.367, 2.756, 9.167], [4.866, 2.257, 6.624], [10.14, 2.623, 10.838], [2.849, 6.98, 5.777], [8.372, 4.282, 11.753], [3.508, 9.333, 8.458], [3.264, 0.193, 7.564], [6.653, 6.576, 8.114], [2.259, 8.384, 7.995], [7.466, 7.649, 10.77], [1.612, 4.61, 12.476], [2.925, 2.874, 14.216], [4.368, 9.989, 11.394], [0.204, 7.961, 6.482], [2.429, 4.432, 9.858], [7.544, 2.204, 10.627], [6.18, 6.396, 12.68], [3.037, 4.088, 17.302], [1.057, 0.814, 13.834], [8.663, 4.085, 9.109], [6.837, 0.823, 10.249], [3.55, 9.725, 10.004], [-0.023, 5.277, 10.745], [5.535, 5.147, 13.502], [1.841, 1.913, 9.49], [1.373, 9.441, 15.632], [9.102, 10.183, 6.687], [2.8, 1.732, 5.352], [9.939, 0.973, 8.916], [9.969, 7.513, 23.104], [5.213, 7.628, 19.572], [7.637, 7.627, 18.683], [6.468, 2.265, 23.107], [10.085, 4.908, 17.783], [1.221, 3.558, 23.479], [2.968, 0.79, 21.717], [1.174, 2.442, 19.228], [9.967, 8.764, 21.521], [2.969, 2.264, 23.105], [-0.072, 8.25, 14.723], [9.986, 0.594, 19.332], [2.542, 5.094, 15.06], [5.874, 2.665, 19.472], [8.219, 1.119, 23.531], [2.968, 6.041, 21.719], [6.47, 6.04, 21.719], [8.217, 8.808, 23.479], [8.219, 4.928, 22.006], [9.043, 8.675, 16.053], [9.97, 6.042, 21.715], [1.218, 1.117, 23.529], [0.525, 1.08, 15.742], [6.511, 3.603, 17.892], [2.363, 1.582, 16.663], [9.953, 3.902, 19.342], [2.969, 7.514, 23.106], [4.718, 1.118, 23.53], [0.393, 0.325, 17.672], [1.328, -0.222, 19.937], [9.968, 0.791, 21.718], [5.603, 5.906, 17.503], [4.855, 4.703, 19.9], [4.719, 6.368, 23.531], [2.893, 4.224, 19.284], [6.468, 8.763, 21.522], [9.968, 3.515, 21.524], [8.121, 4.877, 19.901], [6.502, 6.076, 19.265], [6.476, 9.44, 19.135], [6.47, 7.513, 23.106], [1.173, 4.925, 19.968], [9.402, 4.421, 13.876], [4.714, 3.558, 23.479], [8.215, 3.56, 23.481], [8.313, 10.095, 19.853], [6.469, 0.791, 21.719], [4.565, 10.007, 19.838], [8.221, 6.367, 23.531], [4.718, -0.323, 22.006], [6.408, 9.094, 17.084], [8.962, 1.054, 15.957], [2.968, 3.514, 21.521], [9.723, 4.87, 15.857], [2.428, 0.973, 18.572], [1.217, -0.322, 22.004], [0.536, 3.141, 15.813], [4.718, 4.928, 22.006], [4.718, 8.808, 23.479], [8.217, -0.321, 22.006], [6.468, 3.513, 21.523], [3.938, 2.305, 19.162], [3.348, 8.218, 19.478], [1.217, 8.808, 23.477], [8.236, 1.674, 13.363], [8.963, 2.222, 18.7], [2.969, 8.762, 21.522], [9.969, 2.264, 23.107], [3.741, 5.916, 16.552], [1.218, 4.928, 22.006], [1.217, 6.368, 23.531], [7.865, 3.601, 15.862], [4.022, 10.127, 15.654], [7.803, 7.826, 16.884], [5.726, 10.139, 15.741], [6.525, 1.019, 18.637], [9.802, 5.235, 12.372], [6.393, 3.834, 13.462], [8.19, 0.158, 14.306], [3.049, 6.421, 18.553], [5.364, 5.371, 15.158], [5.115, 8.627, 11.846], [10.223, 6.908, 12.859], [2.347, 3.249, 15.861], [6.32, 1.292, 16.038], [3.282, 7.665, 15.93], [0.196, 6.471, 15.461], [2.855, 9.391, 17.874], [6.659, 4.879, 16.389], [9.362, 9.555, 13.583], [6.648, 9.741, 14.348], [8.027, 3.375, 13.363], [7.602, 2.039, 16.922]]}, "run_times": ["melt and quench of 2 cells with the learned potential PET-MAD, 64 runs (165 atoms): 2,324 to 6,083 s each on 4 vCPUs (AMD EPYC, Intel Xeon).", "r²SCAN relaxation, 128 runs (165 atoms): 109 to 715 s each on 16 vCPUs (AMD EPYC, Intel Xeon).", "HSE06 single point, 4 runs (165 atoms): 461 to 932 s each on 16 vCPUs (AMD EPYC, Intel Xeon)."]}